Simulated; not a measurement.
{"formula": "Mn2ZnAl", "space_group": "P4/mmm", "property": "magnetocrystalline anisotropy and orbital moments", "method": {"name": "r²SCAN with spin–orbit coupling, in the projected form, by second variation, summed by tetrahedra, without the spins' canting", "program": "dft", "known_error": "On 20 ferromagnetic metals in our tests, given their measured structures and orders, it had the measured easy direction for 16 and the anisotropy constant within a factor of two for 10, but another order can reverse its sign. r²SCAN has no unique form for spins that can tilt. On 60 random magnets with small cells, in the DFT code but with smearing, older PAW data and coarser k-meshes, the spin–orbit part in its multicollinear form, which we trust less, differed from the projected form's by a median of 21%, and had the other sign for 6."}, "notes": ["In the calculated order, spins are opposed in half of the Mn–Mn pairs at 2.79 Å and in all at 3.62 Å. The real crystal's pattern can be another.", "The anisotropy is for 0 K, and includes the dipolar energy. We haven't tested the orbital moments against measurements.", "The remaining notes are on the crystal's structure and ground state.", "r²SCAN can give a metal moments that are too large, or that the real one lacks, and can choose the wrong order.", "r²SCAN's large moments on Mn made several metals' volumes over 5% too large in our tests."], "caution": "The crystal's structure or ground state is in some doubt; see the notes after the results.", "structure": {"cell": {"a": 3.949, "c": 3.62}, "sites": [["Mn", "2e", 0, 0.5, 0.5], ["Zn", "1a", 0, 0, 0], ["Al", "1c", 0.5, 0.5, 0]], "relaxed_in": "r²SCAN", "starting_structure": "a calculated one from the Alexandria database"}, "values": {"anisotropy_constant_MJ_per_m3": -0.065, "anisotropy_energy_meV_per_magnetic_atom": -0.011, "easy_plane_at_right_angles_to": "c", "direction_is_clear_of_the_k_point_error": true, "orbital_moments_μB": {"spins along c": {"Mn": 0.011}, "spins along a": {"Mn": 0.009}}}, "ground_state": {"method": "r²SCAN", "program": "dft", "energy_above_hull_meV_per_atom": 23, "magnetic_order": "antiferromagnetic"}, "notes_on_the_results": {"notes": ["Spin–orbit coupling is added to the collinear state by second variation. In r²SCAN the spin moments within atomic spheres are Mn ±3.52 μB.", "The spins lie in the plane at right angles to c. Along c they cost 0.0114 meV per magnetic atom more, so K = −0.065 MJ/m³, to within about 0.014 from the k-points and how they are summed.", "In meV per magnetic atom, the energy along a less that along c is made of +0.0200 from spin–orbit coupling in second variation with smearing, −0.0048 from removing the smearing and −0.0266 from the dipolar fields between the atoms (without a sample's shape). Half the change in each element's spin–orbit energy is Mn +0.0149, Zn +0.0048, Al +0.0009. That splits what two elements cause together equally between them, and would add up to the first part if second order were exact.", "Orbital moments are means over a site's atoms, projected on orthogonalised (Löwdin) atomic orbitals, in second variation, and positive where parallel to the atom's spin.", "The dipolar part is summed over the spin density of the run without spin–orbit coupling. It leaves out each atom's field on itself, taking an atom to be all the points that lie nearest to it. With touching spheres as the atoms, it would be −0.0243 meV per magnetic atom, in place of −0.0266.", "In its projected form, r²SCAN sees the spin density only along the direction that is being tested, so a tilt of the spins away from that direction has no exchange field. Symmetry lets the spins cant when they lie along some of these directions. The projected form leaves out the energy of that canting, which can exceed the whole anisotropy, and reverse its sign.", "The finest k-mesh has 1,728 points. The directions' energies are summed on it by tetrahedra, which have no smearing but converge more slowly with the k-mesh. The density, the spin and orbital moments and the elements' shares have a Gaussian smearing of 0.1 eV. The PAW data and the cutoff, of 528 eV, are the defaults of the DFT code.", "The remaining notes are on the crystal's structure and ground state.", "Against the structure on which the magnetic orders were first compared, the lowest one's relaxation strains the crystal by up to 2.6%."]}, "run_times": {"this_property": ["r²SCAN single point (16 atoms, 6×6×6 k-mesh, spin-polarised): 16 s on 4 vCPUs (Intel Xeon).", "NumPy and SciPy, dipolar sum over the spin density: 5 s on 4 vCPUs (Intel Xeon).", "r²SCAN single point with force-theorem magnetic anisotropy, continued from the converged state (16 atoms, 6×6×6 k-mesh, 12×12×12 k-mesh for the non-self-consistent bands, spin-polarised): 4.0 min on 4 vCPUs (Intel Xeon).", "Together these used 18 vCPU-minutes."]}}